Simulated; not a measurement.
{"material": "amorphous SiO₂/largely crystalline HfO₂ with an oxide layer of Eu", "family": "dipole layers between amorphous silica and largely crystalline hafnia", "design": {"dopant": "Eu", "codopant": null, "share": 50}, "added_cations_1e14_per_cm2": {"Eu": 7.26}, "method": "Learned potentials made this structure. NEP89 quenched the two films, and PET-MAD relaxed them, and then, with every mass set to 25 u, melted the middle of the stack at 5000 K, held it at 3200 K for 4.5 ps, cooled it to 1400 K in 9 ps and then to 100 K, and relaxed it. r²SCAN in VASP at 420 eV (PAW, Γ point, dipole correction) then relaxed it for up to 12 steps, towards 0.12 eV/Å. Atoms tagged 0 stayed where the potentials put them, and those tagged 2 moved as one body. A threshold shift is the vacuum step of a blank, which is the same stack with a layer of HfO₂, less this stack's. The learned potential is poor for open 4f shells, so it melted Y in place of Eu, and only the DFT relaxation tells the two apart. There Eu is trivalent, with its 4f electrons held in the core, so their levels are left out of the gap. Our DFT code has no PAW file of Eu, Gd or Yb with 4f in the core, so VASP calculated these cells. The undoped ones are our DFT code's.", "check_against_measurements": "This method missed its check: for six elements, differences between mean shifts were 0.32 V off, where 0.25 was allowed and predicting no change gives 0.44. That supports a large change's direction, and not its size. The other quantities are unchecked. No measured shift was compared for Eu.", "limits": "There is no silicon channel, gate metal or fixed charge, and the layer was put at the interface by hand. The potentials have no explicit long-range electrostatics. PET-MAD's energies favour large dipoles more than r²SCAN's do, so it probably exaggerates differences between layers. The slab's free faces can set its gap. The melt's height is fixed by an assumed volume for each oxide, which the added thickness mostly repeats.", "note": "This is one small glass. Its step scatters from glass to glass by 0.6 to 1.2 V, depending on the layer, so only the mean of many is a prediction. A state's shares are of its weight inside VASP's PAW spheres, and another division would give other shares.", "zero_of_the_shifts": "The blank only adds HfO₂ to HfO₂, which should shift nothing, yet its vacuum step lies 0.26 ± 0.05 V from that of the stack with no layer, for an unknown cause. So the zero of these shifts is unsure by about that much, and those from the blank were mostly more negative than the measured ones.", "threshold_shift_of_all_cells_V": {"mean": -0.406, "standard_error": 0.071, "cells": 128, "mean_from_the_stack_with_no_layer": -0.141}, "r2SCAN": {"vacuum_step_hafnia_less_silica_eV": -0.861, "slab_gap_eV": 4.037, "highest_filled_state_shares": {"O": 0.8, "Si": 0.0, "Hf": 0.04, "Eu": 0.16}, "lowest_empty_state_shares": {"O": 0.14, "Si": 0.0, "Hf": 0.3, "Eu": 0.57}, "threshold_shift_V": -0.561, "largest_force_left_eV_per_angstrom": 0.131, "dopants": {"Eu": {"effective_coordination_number": 5.92, "oxygen_bond_angstrom": 2.342, "share_of_its_oxygens_on_Si": 0.41, "share_of_its_oxygens_on_Hf": 0.72}}, "Si_O_Si_bridges": 42, "oxygens_on_one_Si": 12, "O_O_bonds": 0}, "structure_from_the_learned_potentials": {"cell_angstrom": [10.5, 10.5, 29.0], "elements": "O O Si O O O O O O Si Si O Si Si Si O O O Si O O O Si O O O Si Si O O Si O O O Si O Si O O Si O O O O O Si O Si O Si Si O O Si Si Si O O O O O Si O O O O Si Si O O O O Hf Hf O Hf O O Hf O Hf O O Hf Hf O Hf O Hf O O O O O O Hf O O O O O Hf O Hf O O Hf Hf O O Hf O O O O O O O O O Hf O O O O Hf O O Hf Hf Hf O O Hf O Hf Hf O O O O O Hf O O O Eu Eu O Eu O Eu Eu O O Eu O O Eu Eu O O O O", "tags": "10000100011111010100010000011110100100011101110110011100100100010010101011121212111122212122221111112211112121212221212212112212111122222222112211111111111111111111", "positions_angstrom": [[5.501, 4.439, 9.996], [2.27, 1.735, 8.225], [4.449, 5.534, 6.027], [8.019, 7.15, 5.034], [8.524, 3.012, 6.259], [0.797, 4.208, 10.174], [5.318, 6.712, 5.286], [0.569, 9.319, 8.474], [6.514, 10.289, 7.525], [2.709, 0.731, 9.459], [0.584, 7.218, 12.233], [5.94, 8.354, 9.638], [9.7, 1.774, 12.23], [1.286, 10.033, 11.91], [6.81, 8.898, 8.342], [0.415, 0.727, 12.682], [5.598, 1.404, 5.662], [8.323, 9.079, 8.973], [6.651, 0.181, 5.926], [6.735, 7.722, 7.232], [9.37, 0.597, 7.678], [3.032, 1.921, 13.212], [8.494, 4.187, 7.372], [1.124, 5.967, 8.15], [9.398, 8.479, 6.725], [2.342, 7.92, 7.003], [1.857, 1.486, 6.637], [9.795, 3.65, 10.011], [3.754, 1.516, 10.452], [1.634, 6.978, 13.46], [8.347, 5.673, 11.999], [7.057, 4.287, 8.072], [3.967, 3.815, 11.875], [2.818, 5.676, 5.933], [5.484, 4.293, 8.416], [1.87, 0.547, 17.918], [4.62, 2.615, 6.159], [8.17, 0.663, 5.49], [8.886, 5.684, 6.955], [5.945, 7.554, 11.076], [0.24, 8.784, 11.921], [3.932, 5.879, 14.752], [1.88, 10.378, 6.405], [4.694, 6.481, 11.418], [9.728, 2.164, 10.658], [1.504, 5.571, 9.689], [4.791, 5.529, 7.622], [4.894, 4.889, 15.672], [5.597, 8.602, 12.254], [1.972, 9.331, 7.638], [1.638, 6.504, 6.683], [8.281, 1.191, 12.69], [7.346, 6.776, 11.291], [4.263, 5.008, 10.846], [9.27, 1.555, 6.355], [6.573, 7.714, 5.612], [1.144, 6.701, 10.782], [0.367, 1.914, 6.078], [4.869, 4.063, 5.427], [5.362, 1.525, 12.616], [4.868, 2.918, 7.761], [9.285, 6.987, 6.073], [3.149, 9.836, 8.63], [8.774, 4.643, 10.802], [9.59, 3.572, 8.4], [6.321, 9.27, 5.14], [4.01, 2.17, 11.93], [9.541, 9.507, 7.981], [1.544, 0.25, 10.475], [3.066, 2.214, 5.84], [3.077, 5.263, 9.799], [0.346, 6.641, 5.682], [2.919, 2.559, 17.674], [8.133, 4.399, 19.797], [8.569, 8.263, 19.424], [3.132, 0.771, 22.428], [6.685, 0.448, 20.264], [8.381, 9.862, 21.95], [4.87, 4.713, 19.846], [6.63, 7.458, 23.963], [9.938, 3.212, 17.012], [8.404, 0.125, 17.75], [4.616, 6.27, 18.526], [4.847, 0.042, 19.582], [10.131, 6.018, 22.44], [3.127, 4.644, 23.913], [8.385, 3.354, 23.536], [1.352, 5.842, 18.16], [4.883, 8.605, 23.534], [8.088, 7.946, 16.969], [1.383, 7.134, 22.147], [4.88, 1.889, 22.143], [4.882, 7.137, 22.145], [3.129, 9.895, 23.896], [0.945, 8.322, 19.014], [8.478, 10.19, 19.666], [1.092, 3.141, 18.403], [1.139, 3.809, 15.85], [9.756, 1.799, 15.689], [5.458, 3.481, 14.907], [10.13, 7.457, 23.962], [3.132, 6.018, 22.44], [3.49, 9.061, 19.127], [1.515, 10.17, 19.641], [2.81, 7.782, 16.648], [9.038, 3.014, 18.798], [6.631, 6.021, 22.437], [9.879, 7.058, 18.264], [10.135, 2.204, 23.956], [6.351, 3.515, 19.505], [8.382, 8.608, 23.534], [3.043, 1.535, 15.799], [8.386, 4.613, 21.957], [1.386, 1.888, 22.138], [1.377, 9.86, 21.949], [3.297, 3.495, 19.499], [6.634, 9.9, 23.906], [10.148, 5.601, 20.204], [4.887, 9.861, 21.95], [10.136, 4.646, 23.914], [2.828, 7.22, 18.603], [3.132, 2.201, 23.963], [6.599, 5.948, 20.335], [8.367, 5.695, 18.284], [4.877, 4.61, 21.957], [4.881, 3.354, 23.538], [8.694, 4.29, 15.893], [6.632, 4.647, 23.908], [4.684, 1.571, 14.616], [7.266, 9.756, 16.436], [1.412, 4.569, 19.793], [2.918, 5.932, 20.338], [8.38, 7.137, 22.145], [10.133, 0.769, 22.43], [6.631, 2.207, 23.959], [1.382, 8.604, 23.534], [6.631, 0.772, 22.431], [3.134, 7.454, 23.966], [10.131, 9.898, 23.905], [8.383, 1.888, 22.143], [10.003, 3.031, 13.199], [3.13, 0.736, 20.377], [1.384, 3.353, 23.536], [1.382, 4.609, 21.954], [7.559, 8.793, 14.634], [10.258, 6.731, 16.285], [6.62, 7.106, 18.349], [7.952, 2.938, 14.416], [6.66, 0.958, 15.108], [3.782, 8.02, 13.569], [4.525, 9.894, 14.776], [8.2, 6.428, 15.332], [1.141, 2.126, 14.497], [4.475, 1.196, 18.041], [2.616, 9.556, 12.635], [1.749, 5.932, 15.674], [3.86, 4.196, 16.795], [6.164, 5.806, 16.193], [6.826, 10.166, 13.206], [3.52, 9.893, 16.79], [7.706, 5.026, 13.326], [5.747, 9.305, 17.745], [10.234, 0.46, 20.244], [9.66, 6.489, 12.579]]}, "structure_after_r2SCAN": {"cell_angstrom": [10.5, 10.5, 29.0], "elements": "O O Si O O O O O O Si Si O Si Si Si O O O Si O O O Si O O O Si Si O O Si O O O Si O Si O O Si O O O O O Si O Si O Si Si O O Si Si Si O O O O O Si O O O O Si Si O O O O Hf Hf O Hf O O Hf O Hf O O Hf Hf O Hf O Hf O O O O O O Hf O O O O O Hf O Hf O O Hf Hf O O Hf O O O O O O O O O Hf O O O O Hf O O Hf Hf Hf O O Hf O Hf Hf O O O O O Hf O O O Eu Eu O Eu O Eu Eu O O Eu O O Eu Eu O O O O", "tags": "10000100011111010100010000011110100100011101110110011100100100010010101011121212111122212122221111112211112121212221212212112212111122222222112211111111111111111111", "positions_angstrom": [[5.453, 4.443, 9.994], [2.27, 1.735, 8.225], [4.449, 5.534, 6.027], [8.019, 7.15, 5.034], [8.524, 3.012, 6.259], [0.808, 4.291, 10.192], [5.318, 6.712, 5.286], [0.569, 9.319, 8.474], [6.514, 10.289, 7.525], [2.704, 0.745, 9.452], [0.532, 7.362, 12.162], [5.879, 8.451, 9.604], [9.647, 1.952, 12.193], [1.179, 10.172, 11.885], [6.81, 8.898, 8.342], [0.288, 0.842, 12.645], [5.598, 1.404, 5.662], [8.324, 9.07, 8.969], [6.651, 0.181, 5.926], [6.735, 7.722, 7.232], [9.37, 0.597, 7.678], [2.942, 2.061, 13.12], [8.494, 4.187, 7.372], [1.124, 5.967, 8.15], [9.398, 8.479, 6.725], [2.342, 7.92, 7.003], [1.857, 1.486, 6.637], [9.802, 3.75, 9.997], [3.74, 1.566, 10.416], [1.553, 7.15, 13.398], [8.314, 5.833, 11.901], [7.057, 4.287, 8.072], [3.76, 3.976, 11.785], [2.818, 5.676, 5.933], [5.484, 4.293, 8.416], [1.603, 1.075, 17.696], [4.62, 2.615, 6.159], [8.17, 0.663, 5.49], [8.886, 5.684, 6.955], [5.899, 7.664, 11.046], [0.157, 8.913, 11.819], [3.843, 6.152, 14.598], [1.88, 10.378, 6.405], [4.71, 6.559, 11.358], [9.706, 2.264, 10.613], [1.498, 5.657, 9.692], [4.791, 5.529, 7.622], [4.802, 5.244, 15.577], [5.523, 8.716, 12.203], [1.972, 9.331, 7.638], [1.638, 6.504, 6.683], [8.195, 1.466, 12.629], [7.334, 6.939, 11.187], [4.227, 5.127, 10.785], [9.27, 1.555, 6.355], [6.573, 7.714, 5.612], [1.102, 6.817, 10.729], [0.367, 1.914, 6.078], [4.869, 4.063, 5.427], [5.326, 1.908, 12.531], [4.868, 2.918, 7.761], [9.285, 6.987, 6.073], [3.149, 9.836, 8.63], [8.77, 4.787, 10.724], [9.59, 3.572, 8.4], [6.321, 9.27, 5.14], [3.902, 2.344, 11.846], [9.541, 9.507, 7.981], [1.499, 0.341, 10.443], [3.066, 2.214, 5.84], [3.08, 5.438, 9.72], [0.346, 6.641, 5.682], [2.648, 3.061, 17.531], [7.907, 4.969, 19.608], [8.406, 8.831, 19.277], [2.895, 1.389, 22.216], [6.457, 1.026, 20.082], [8.145, 10.481, 21.738], [4.64, 5.283, 19.646], [6.394, 8.076, 23.751], [9.766, 3.374, 17.023], [8.273, 0.706, 17.629], [4.386, 6.791, 18.312], [4.608, 0.596, 19.478], [9.895, 6.636, 22.228], [2.891, 5.262, 23.701], [8.148, 3.972, 23.324], [1.233, 6.308, 18.0], [4.646, 9.224, 23.322], [8.099, 8.47, 16.85], [1.146, 7.753, 21.935], [4.644, 2.507, 21.931], [4.645, 7.755, 21.933], [2.893, 10.513, 23.684], [0.777, 8.847, 18.786], [8.253, 10.741, 19.53], [0.833, 3.568, 18.453], [1.11, 3.893, 15.998], [9.571, 2.016, 15.604], [5.388, 3.845, 14.856], [9.893, 8.075, 23.75], [2.895, 6.636, 22.228], [3.316, 9.592, 18.939], [1.279, 10.707, 19.439], [2.696, 8.203, 16.431], [8.774, 3.491, 18.744], [6.394, 6.639, 22.225], [9.689, 7.589, 18.112], [9.899, 2.822, 23.744], [6.133, 4.12, 19.311], [8.145, 9.226, 23.322], [3.045, 1.961, 15.694], [8.15, 5.231, 21.745], [1.149, 2.506, 21.926], [1.14, 10.478, 21.737], [3.071, 4.093, 19.294], [6.397, 10.518, 23.694], [9.942, 6.205, 19.986], [4.65, 10.479, 21.738], [9.9, 5.265, 23.702], [2.626, 7.744, 18.42], [2.895, 2.819, 23.751], [6.37, 6.534, 20.147], [8.178, 6.218, 18.077], [4.64, 5.229, 21.745], [4.644, 3.972, 23.326], [8.714, 4.577, 15.874], [6.395, 5.265, 23.696], [4.638, 1.962, 14.51], [7.238, 10.247, 16.289], [1.208, 5.114, 19.642], [2.719, 6.53, 20.16], [8.143, 7.755, 21.933], [9.897, 1.387, 22.218], [6.395, 2.825, 23.747], [1.145, 9.222, 23.322], [6.395, 1.39, 22.219], [2.897, 8.073, 23.754], [9.894, 10.516, 23.693], [8.146, 2.506, 21.931], [10.018, 3.234, 13.107], [2.856, 1.293, 20.177], [1.148, 3.971, 23.324], [1.145, 5.227, 21.742], [7.456, 9.163, 14.541], [10.163, 7.132, 16.155], [6.42, 7.66, 18.152], [7.881, 3.226, 14.333], [6.574, 1.343, 15.019], [3.726, 8.262, 13.654], [4.515, 10.307, 14.622], [8.149, 6.785, 15.238], [1.042, 2.218, 14.514], [4.232, 1.728, 17.962], [2.478, 9.751, 12.68], [1.645, 6.166, 15.622], [3.71, 4.643, 16.68], [6.041, 6.208, 16.076], [6.651, 10.454, 13.054], [3.442, 10.361, 16.645], [7.624, 5.234, 13.217], [5.662, 9.846, 17.526], [10.023, 1.004, 20.04], [9.613, 6.634, 12.509]]}, "run_times": ["melt and quench of 2 cells with the learned potential PET-MAD, 64 runs (164 atoms): 2,331 to 5,099 s each on 4 vCPUs (AMD EPYC, Intel Xeon).", "r²SCAN relaxation in VASP, 128 runs (164 atoms): 930 to 4,250 s each on 16 vCPUs (AMD EPYC, Intel Xeon).", "HSE06 single point in VASP, 4 runs (164 atoms): 1,273 to 1,551 s each on 16 vCPUs (AMD EPYC)."]}